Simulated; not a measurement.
{"formula": "BaEr2CoO5", "space_group": "Immm", "property": "effective masses", "method": {"name": "r²SCAN+U without spin–orbit coupling or phonons, as the bare bands' conductivity masses, averaged over each edge's carriers at 300 K", "program": "Our DFT code and BoltzTraP2 26.3.1"}, "notes": ["A carrier's mass is the harmonic mean over directions.", "The distance to the next band is the least at one k-point, among the states within 0.1 eV of the edge.", "Real 4f levels, which are left out, can lie within the gap, and then take the place of a band edge.", "The moments are held in their order, which a real crystal may have lost at 300 K. Another order, even of nearly the same energy, can halve or double a heavy mass.", "These masses can depend strongly on the U, and with the same U two codes differed by a quarter in one of our tests. Real carriers in such a crystal may hop as small polarons, which are left out.", "The remaining notes are on the crystal's structure and ground state.", "A real form can lie above another if it is made at high pressure or temperature. DFT can also misrank two forms, as r²SCAN puts rutile above anatase, and hcp Co above bcc.", "Er is calculated as trivalent, with its 4f electrons held in the core, so their moment and levels are left out. Its PAW file is pslibrary's, regenerated with an added f projector that was set by agreement with VASP.", "In our tests on oxides, the gap in r²SCAN with a U missed measured ones by 0.5 eV on average, and was about as often too wide as too narrow.", "r²SCAN+U can choose the wrong magnetic order, or give one to a crystal that really has none."], "caution": "Some of these results are doubtful; see the notes after them.", "structure": {"cell": {"a": 3.73, "b": 5.725, "c": 11.378}, "sites": [["Ba", "2a", 0, 0, 0], ["Er", "4j", 0.5, 0, 0.2963], ["Co", "2c", 0.5, 0.5, 0], ["O", "2d", 0.5, 0, 0.5], ["O", "8l", 0, 0.2405, 0.3478]], "relaxed_in": "r²SCAN+U (U = 2.3 eV on Co)", "starting_structure": "a measured one from the Crystallography Open Database"}, "values": {"electron_mass_mₑ": 0.75, "electron_masses_by_direction_mₑ": {"along c": 0.59, "along a": 0.72, "along b": 1.1}, "electron_density_of_states_mass_mₑ": 0.75, "effective_density_of_conduction_states_at_300_K_per_cm3": 1.6e+19, "distance_to_the_next_conduction_band_of_its_spin_eV": 0.56, "hole_mass_mₑ": 4.4, "hole_masses_by_direction_mₑ": {"along a": 2.0, "along c": 8.9, "along b": 18}, "hole_density_of_states_mass_mₑ": 8.5, "effective_density_of_valence_states_at_300_K_per_cm3": 6.2e+20, "distance_to_the_next_valence_band_of_its_spin_eV": 0.16}, "ground_state": {"method": "r²SCAN+U", "program": "our DFT code", "energy_above_hull_meV_per_atom": 17, "magnetic_order_without_4f_moments": "antiferromagnetic"}, "notes_on_the_results": {"notes": ["The magnetic cell is twice as large as the crystal's primitive cell. That folds the bands, so the next band can be the same one, brought from another wavevector.", "The remaining notes are on the crystal's structure and ground state.", "The crystal lies 17 meV per atom above another structure of this formula, a measured one (COD 2002618) in space group Pnma."], "on_the_method": {"known_error": "We have no test on magnets or on bands as narrow as its holes', whose masses depend strongly on the functional and the U, and whose real carriers often hop as small polarons."}}, "run_times": {"this_property": ["Our DFT code, r²SCAN+U single point with band energies, 5 runs (18 atoms, 200 k-points, spin-polarised): from 29 s (bands at 72 k-points) to 66 s (bands at 320 k-points) on 16 vCPUs (AMD EPYC), summing to 4.0 min.", "BoltzTraP2, band interpolation and Boltzmann transport (18 atoms, 6 bands, 591 irreducible k-points): 11 s on 4 vCPUs (AMD EPYC).", "Together these used 66 vCPU-minutes."]}}